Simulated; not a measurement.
{"formula": "ScAuGa2", "space_group": "P4/mmm", "property": "optical response and colour of a metal", "method": {"name": "r²SCAN", "program": "dft", "known_error": "In our tests on 21 metals, its reflectance near 633 nm missed the measured one by 4 percentage points in the median, but by 19 to 28 in copper, TiN and AuAl₂, and in an earlier test by 38 in VN."}, "notes": ["The spectrum is that of independent particles, without local fields or spin–orbit coupling. The free electrons' damping isn't calculated, but taken as 0.1 eV. The transitions between bands are smeared by 0.1 eV, and their lifetimes, which would smooth peaks and dips, are left out.", "A reflectance is a flat surface's at normal incidence, and the colour is that of its mirror reflection in daylight. They and ε are means over polarisations. The film is free-standing and has that mean ε, and the sunlight is AM1.5G. The sphere is far smaller than the wavelength, and a value for a range is a mean over photon energy. The dip is the lowest clear local minimum from 390 to 750 nm, and its place is only rough.", "r²SCAN puts the filled d bands of Au too high, so any transitions from them begin too low, in a true metal by some tenths of an eV.", "The lowest plasmon is taken as the first energy at which ε₁ rises through zero with an ε₂ under 2, or under 5 if that zero is sharp. The strongest peak of energy loss can lie far higher. Over 8 eV ε₁ often grazes zero, so the plasmon can be many eV wide, and another zero could have counted. Its energy hasn't been tested against measurement."], "structure": {"cell": {"a": 4.119, "c": 4.085}, "sites": [["Sc", "1a", 0, 0, 0], ["Au", "1c", 0.5, 0.5, 0], ["Ga", "2e", 0, 0.5, 0.5]], "relaxed_in": "r²SCAN", "starting_structure": "a calculated one from the Alexandria database"}, "values": {"unscreened_plasma_energy_of_free_electrons_eV": 6.53, "least_unscreened_plasma_energy_over_polarisations_eV": 6.09, "polarisation_of_plasmon_and_onset": "none, as they are those of the mean ε", "lowest_plasmon_eV": 14.02, "interband_onset_eV": null, "reflectance_percent": {"450 nm": 64, "550 nm": 59, "633 nm": 57, "650 nm": 57}, "permittivity_at_633_nm": {"ε1": -3.2, "ε2": 22}, "dip_in_reflectance": {"wavelength_nm": 650, "reflectance_percent": 57}, "interband_ε2": {"0.5 eV": 31, "0.75 eV": 40, "1 eV": 30, "1.25 eV": 26, "1.5 eV": 24, "2 eV": 21, "3 eV": 13, "5 eV": 8.4}, "plasmonic_quality_−ε1/ε2_at_633_nm": 0.15, "colour_CIELAB": {"L*": 81, "a*": 0, "b*": -3, "C*": 3}, "sunlight_absorbed_by_an_opaque_piece_percent": 35, "daylight_through_a_10_nm_film_percent": 19, "width_of_hyperbolic_range_eV": 0.0, "absorption_of_a_small_sphere_in_water_um2_per_um3": {"400 to 700 nm": 13, "700 to 1350 nm": 5.2}, "mean_interband_ε2_from_800_to_2500_nm": 31}, "ground_state": {"method": "r²SCAN", "program": "dft", "energy_above_hull_meV_per_atom": 52, "magnetic_order": "none"}, "notes_on_the_results": {"notes": ["The free electrons' plasma energy is 6.53 eV (6.7 across c and 6.1 along c). With the transitions between bands, the lowest plasmon lies at 14.02 eV, where the mean ε₁ rises through zero and ε₂, with the free electrons' part, is 0.68.", "Up to 8 eV, the mean ε₂ of the transitions between bands has a local peak of 40 at 0.8 eV. It is already over 1 at 0.3 eV, the lowest energy that is looked at, so no onset is given. A clear window, in which it stays under 1 just above the plasmon, is looked for only where the plasmon lies under 5 eV.", "At 633 nm, by axis, ε is −7.9 + 25i across c and 6.2 + 16i along c. Depending on the polarisation, it reflects 64% across c and 45% along c, a contrast of 18 points by the unrounded values.", "The absorption of a small sphere of it in water has no strong, clear peak between 0.5 and 5 eV, but rises to 66 μm² per μm³ by 5 eV. The sphere's plasmon needs ε₁ near −3.5 and a small ε₂.", "From 1.69 eV to 2.55 eV, ε₁ is negative for one polarisation and positive for another, and that is the widest of several such stretches. But to count as hyperbolic it has to be larger in size than ε₂ in both, and no such range is 0.05 eV wide. Within that stretch it comes nearest at 2.20 eV, where ε is −8.5 + 23i across c and 7.0 + 20i along c.", "The remaining notes are on the crystal's structure and ground state.", "Another structure of this formula, one from Alexandria in space group Cmcm, lies 48 meV per atom below the crystal."]}, "run_times": {"this_property": ["r²SCAN single point with independent-particle optics (4 atoms, 864 k-points, 57 bands, k·p interpolation between the k-points): 41 s on 4 vCPUs (AMD EPYC)."]}}